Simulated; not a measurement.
{"formula": "Ca3HfZr2N6", "space_group": "C2/m", "property": "point defect", "of": {"defect": "Ca vacancy", "site": ["Ca", "2a", 0, 0, 0]}, "method": {"name": "DD-RSH-CAM supercell at one k-point, with the atoms held where r²SCAN left them after a search in PBEsol, and corrected for its size", "program": "VASP 6.6.1, with our DFT code for the band gap and the permittivities, and pydefect 0.10.1 for the correction"}, "notes": ["Only the nearest neighbours are listed, so longer bonds may be left out."], "caution": "Some of these results are doubtful; see the notes after them.", "structure": {"cell": {"a": 14.691, "b": 3.3, "c": 6.767, "beta": 105.31}, "sites": [["Ca", "2a", 0, 0, 0], ["Ca", "4i", 0.3335, 0, 0.6664], ["Hf", "2c", 0, 0, 0.5], ["Zr", "4i", 0.3337, 0, 0.1672], ["N", "4i", 0.1578, 0, 0.6016], ["N", "4i", 0.1744, 0, 0.0638], ["N", "4i", 0.4927, 0, 0.2718]], "relaxed_in": "r²SCAN", "starting_structure": "a calculated one from the Alexandria database"}, "values": {"host_band_gap_eV": 1.54, "stable_charges": [2, -2], "transition_levels": [{"charges": "+2/-2", "above_valence_band_eV": 0.3, "below_conduction_band_eV": 1.24}]}, "ground_state": {"method": "r²SCAN", "program": "our DFT code", "energy_above_hull_meV_per_atom": 1, "magnetic_order": "none"}, "notes_on_the_results": {"notes": ["Charges from +2 to −2 were calculated, in a supercell of 72 atoms whose images lie 9.9 Å apart. There, at one mean-value k-point, away from Γ, VASP relaxed 25 defect structures with PBEsol, and then, with r²SCAN, the best at each charge that the defect held. A relaxation stops, often at its first step in the second functional, once it is predicted to gain under 4 meV more in the first or 8 meV in the second, and that gain is counted. One that runs out of steps may have up to 50 meV left. The size correction (after Kumagai and Oba) uses a static permittivity of 29 to 93 by axis. Of two sites it is on the one that is lowest at a charge of −2, by 0.07 eV in PBEsol. Its other charges were started only there, and on another site its levels may differ.", "VASP then ran DD-RSH-CAM on four of the defect's structures and on the perfect cell, with the atoms held. Those are the states that were stable in r²SCAN or might become so, and the hybrid hasn't tested any other charge. The valence-band top is the perfect cell's highest level, moved by r²SCAN's step from its k-point to the true top, and the gap of 1.5 eV is DD-RSH-CAM's by our DFT code. These values leave out spin–orbit coupling, which narrows the ground state's gap by 0.02 eV. DD-RSH-CAM's share of exact exchange falls from 100% at short range to 12% at long range, which is the inverse of the crystal's electronic permittivity, and is half way between at 0.3 Å. Where a band edge is made of d levels whose shell isn't full, DD-RSH-CAM's gap can be far too wide: by 1 to 3 eV in the monoxides from MnO to NiO (Liu et al., 2020, J. Phys.: Condens. Matter 32, 015502). In our tests it is 0.7 eV too wide in TiO₂, whose shell is empty, and in LiCoO₂, whose cobalt has no moment, it is 6.5 eV where HSE06 gives 4.2.", "As the Fermi level rises through the gap, the defect's charge goes from +2 to −2. (+2/−2) lies 0.30 eV above the valence-band top and 1.24 eV below the conduction-band bottom. It takes more than one electron at once (negative U), and there the charge +1 lies 0.56 eV higher, 0 lies 0.59 eV higher by a hydrogen-like estimate and −1 lies 0.29 eV higher by a hydrogen-like estimate.", "Counting from the valence-band top, the study from r²SCAN's energies, in HSE06's gap of 1.4 eV, has (+2/−2) at 0.10 eV. That puts (+2/−2) 1.31 eV below HSE06's conduction-band bottom.", "At a charge of −2, its 6 nearest N (at first 2.49 Å away) move about 0.1 Å outwards. At a charge of +2, one N atom nearby moves 2.5 Å, into the empty site, and then has 1 N at 1.25 Å.", "At a charge of +2, DD-RSH-CAM leaves a force of 1.3 eV/Å, net of any in the perfect cell, on an atom, so that state might gain up to some tenths of an eV by relaxing.", "At a charge of 0 or above, the vacancy's holes can bond the anions around it in many ways. So further starting structures brought those anions together, or moved one towards the empty site. The most promising new structures, if any, were also relaxed in r²SCAN, and count where it finds them clearly lower. A still lower one isn't ruled out. That near the valence-band top, and at so high a charge, (+2/−2) may not lie in the gap at all, given the error of the correction for the cell's size.", "The remaining notes are on the crystal's structure and ground state.", "At its size, the gap in r²SCAN is typically 20 to 40% too narrow, by our tests, and can be under half the real one."], "on_the_method": {"known_error": "This sort of defect wasn't checked systematically, but donors' levels deeper than 0.1 eV were 0.4 eV from measured ones on average, and anion vacancies' 0.2 eV."}}, "run_times": {"this_property": ["Our DFT code, r²SCAN DFPT permittivity and Born charges with their ground state (12 atoms, 160 k-points, further k-points of its own for the field's response): 66 s on 16 vCPUs (AMD EPYC).", "Our DFT code, RPA@r²SCAN dielectric matrix at one q-point with its ground state (12 atoms, 6 k-points, 660 empty bands, 150 eV screening cutoff): 10 s on 16 vCPUs (Intel Xeon).", "Our DFT code, DD-RSH-CAM single point (12 atoms, 96 k-points): 67 min on 16 vCPUs (Intel Xeon).", "Our DFT code, DD-RSH-CAM's screened stand-in single point with band energies (12 atoms, 96 k-points, bands at 2 k-points): 70 min on 16 vCPUs (Intel Xeon).", "Our DFT code, r²SCAN single point (12 atoms, 64 k-points): 11 s on 4 vCPUs (AMD EPYC).", "Our DFT code, HSE06 single point with band energies (12 atoms, 96 k-points, bands at 2 k-points): 52 min on 16 vCPUs (AMD EPYC).", "Our DFT code, r²SCAN single point with band energies (12 atoms, 135 k-points, bands at 4 k-points): 20 s on 4 vCPUs (Intel Xeon).", "Our DFT code, r²SCAN DFPT Γ-point phonons, permittivity and Born charges with their ground state (12 atoms, 160 k-points, further k-points of its own for the field's response): 89 s on 16 vCPUs (AMD EPYC).", "pydefect, finite-size charge corrections, 25 runs: 2 to 3 s each on 4 vCPUs, summing to 55 s.", "Its runs, timed or not, include those on the perfect crystal, and the semilocal search for the defect's structures."]}}